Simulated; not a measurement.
{"formula": "CuZn(SO4)2", "space_group": "C2/m", "property": "magnetic ground state among collinear orders", "method": {"name": "r²SCAN", "program": "dft", "known_error": "On insulators without a U in our tests, it told rightly whether a magnet has a net moment or is an antiferromagnet in 124 of 135, missed measured ordered moments by 0.4 μB on average, and gave an order to 9 of 22 that really have none. Its competing phases and elements may have used any of our builds. Put on one zero, their energies agreed within 0.13 meV per atom in nine of ten, but about one magnetic run in fifty ended in another state."}, "notes": ["The moments are spins alone, and a site's is that within a sphere whose radius is about 0.4 of its atom's shortest bond.", "A label such as O1 counts that element's sites, in the structure's order."], "caution": "Some of these results are doubtful; see the notes after them.", "values": {"magnetic_order": "antiferromagnetic", "kind_of_order_is_decided_in_this_method": true, "net_moment_μB_per_formula_unit": 0.0, "site_moments_μB": {"Cu": [0.73, -0.73], "O1": [0.04, -0.04]}, "list_of_orders": [{"order": "the ground state's order (spins opposed in half of the Cu–Cu pairs at 4.70 Å and none at 6.52 Å)", "energy_meV_per_magnetic_atom": -4.4}, {"order": "spins opposed in half of the Cu–Cu pairs at 4.70 Å and all at 6.52 Å", "energy_meV_per_magnetic_atom": -4.4}, {"order": "spins opposed in all of the Cu–Cu pairs at 4.70 Å and all at 6.52 Å", "energy_meV_per_magnetic_atom": -3.2}, {"order": "spins opposed in all of the Cu–Cu pairs at 4.70 Å and none at 6.52 Å", "energy_meV_per_magnetic_atom": -3.1}, {"order": "parallel spins", "energy_meV_per_magnetic_atom": 0}]}, "structure": {"cell": {"a": 7.797, "b": 5.252, "c": 6.52, "beta": 92.27}, "sites": [["Cu", "2a", 0, 0, 0], ["Zn", "2c", 0, 0, 0.5], ["S", "4i", 0.3474, 0, 0.2535], ["O", "4i", 0.2404, 0, 0.062], ["O", "4i", 0.248, 0, 0.4385], ["O", "8j", 0.0409, 0.2689, 0.7461]], "relaxed_in": "r²SCAN", "starting_structure": "a calculated one, made by putting other elements into a structure from the Materials Project or the Crystallography Open Database and relaxing it with the learned potential PET-OMat"}, "ground_state": {"method": "r²SCAN", "program": "dft", "energy_above_hull_meV_per_atom": 17}, "notes_on_the_results": {"notes": ["By their coarse meshes of k-points, the list's energies can be several meV off.", "The crystal lies 17 meV per atom above another structure of this formula, one built by analogy with a form of CuMgS₂O₈, in space group P2_1/c.", "Spins are opposed in half of the Cu–Cu pairs at 4.70 Å and in all at 5.25 Å. The spins form alternating (110) layers, 4.4 Å apart.", "This is the lowest state found from seven collinear starts. The list's distances and energies, per Cu, are from rougher runs with fewer k-points, on the structure relaxed from parallel spins. With the full k-points, and relaxed only where that promised a gain, this state lies 4.4 meV per Cu below parallel spins. Relaxing this order promised next to no gain, so its structure is the one to which the parallel start relaxed. The list leaves out further states, from −0.1 up.", "Without a U, the gap in r²SCAN of a compound with moments on an open d shell can be several times too narrow."]}}